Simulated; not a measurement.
{"formula": "Ac3Au2", "space_group": "Pnma", "property": "relaxed structure and formation energy", "method": {"name": "r²SCAN", "program": "our DFT code", "known_error": "On alloys and other crystals with few anions or none in our tests, it missed measured formation enthalpies by 0.05 eV per atom and volumes by 1.5% on average."}, "notes": ["A learned potential took the relaxation's first steps, and DFT finished it. No distortion of lower symmetry was looked for, except any that an order of spins or orbitals brings, so the crystal may be unstable against one.", "The values with spin–orbit coupling rest on a further run, with no atom moved. All the others leave it out. In our tests on six compounds, our DFT code and VASP differed by 0.01 eV per atom on average in the coupling's effect on the formation energy.", "The hull is built from a list of measured and predicted phases of these elements, in the same method. Most of those were relaxed by a learned potential and then loosely by DFT, which in a few left the potential's cell as it was.", "In our tests the cohesive energies of 22 transition metals missed by 0.4 eV per atom on average, and a compound carries its elements' errors in proportion.", "The states at the Fermi level are averaged over about 0.1 eV.", "A label such as Ac1 counts that element's sites, in the structure's order.", "The formation energy is relative to fcc Ac and fcc Au.", "Actinium has no stable isotope, so this crystal is radioactive."], "values": {"formation_energy_eV_per_atom": -0.684, "energy_above_hull_meV_per_atom": 48, "cohesive_energy_eV_per_atom": 4.17, "band_gap_eV": 0.0, "states_at_fermi_level_per_eV_per_atom": 0.86, "unenhanced_sommerfeld_coefficient_mJ_per_K2_per_mol_of_atoms": 2.03, "density_g_per_cm3": 10.35, "volume_Å3_per_atom": 34.51, "magnetic_order": "none", "formation_energy_with_spin_orbit_eV_per_atom": -0.704, "band_gap_with_spin_orbit_eV": 0.0, "states_at_fermi_level_with_spin_orbit_per_eV_per_atom": 0.82, "dimensions_of_bonding": 3, "is_polar": false, "nearest_neighbours_Å": {"Ac–Au": 3.26}, "neighbours": {"Ac1": "5 Au (2 at 3.27, 2 at 3.28 and 1 at 3.34 Å) and 7 Ac at 4.03 to 4.23 Å", "Ac2": "4 Au (3 at 3.28 and 1 at 3.34 Å) and 9 Ac at 3.82 to 4.23 Å", "Ac3": "5 Au (2 at 3.26, 1 at 3.28 and 2 at 3.31 Å) and 6 Ac at 3.82 to 4.06 Å", "Au1": "7 Ac at 3.27 to 3.34 Å", "Au2": "7 Ac (2 at 3.26, 4 at 3.28 and 1 at 3.34 Å)"}, "lowest_mixture_of_other_formulas": [{"formula": "Ac7Au3", "space_group": "P6_3mc", "share_of_atoms": 0.5, "formation_energy_eV_per_atom": -0.563, "structure_is_from": "Alexandria"}, {"formula": "AcAu", "space_group": "Cmcm", "share_of_atoms": 0.5, "formation_energy_eV_per_atom": -0.9, "structure_is_by_analogy": true}], "energy_above_that_mixture_meV_per_atom": 48}, "structure": {"cell": {"a": 12.462, "b": 4.235, "c": 13.077}, "sites": [["Ac", "4c", 0.0604, 0.25, 0.1354], ["Ac", "4c", 0.2184, 0.25, 0.7939], ["Ac", "4c", 0.3702, 0.25, 0.0477], ["Au", "4c", 0.322, 0.25, 0.4817], ["Au", "4c", 0.485, 0.25, 0.8217]], "relaxed_in": "r²SCAN", "before_relaxation": {"source": "a calculated one from the Alexandria database", "space_group": "Pnma", "cell": {"a": 12.431, "b": 4.243, "c": 13.181}, "sites": [["Ac", "4c", 0.058, 0.25, 0.134], ["Ac", "4c", 0.2191, 0.25, 0.7941], ["Ac", "4c", 0.3707, 0.25, 0.0492], ["Au", "4c", 0.32, 0.25, 0.4826], ["Au", "4c", 0.4844, 0.25, 0.8209]]}}, "notes_on_the_results": {"notes": ["Another structure of this formula, one built by analogy with a form of Y₃Au₂, in space group P4/mbm, lies 4 meV per atom below the crystal, which counts as a tie, and its volume is about 5% smaller.", "No lower state came from starting with parallel spins."]}, "run_times": {"relaxation_and_ground_state": ["The learned potential PET-MAD, first guess at the structure, which DFT may not use (20 atoms): 11 s on 4 vCPUs (AMD EPYC).", "Our DFT code, r²SCAN single point, 2 runs (20 atoms): 2.6 min (48 k-points, light settings) and 7.3 min (12 k-points, spin-polarised) on 4 vCPUs (Intel Xeon).", "Our DFT code, r²SCAN single point, 3 runs (20 atoms): from 47 s to 3.3 min (both of those: 48 k-points, spin-polarised, light settings) on 16 vCPUs, summing to 5.5 min.", "Our DFT code, r²SCAN relaxation (20 atoms, 81 k-points, 8 steps): 5.5 min on 16 vCPUs (Intel Xeon).", "Our DFT code, r²SCAN single point with band energies (20 atoms, 84 k-points, bands at 94 k-points): 2.8 min on 16 vCPUs (Intel Xeon).", "Our DFT code, r²SCAN single point with density of states (20 atoms, 32 k-points, 256-point k-mesh for the density of states): 53 s on 16 vCPUs (Intel Xeon).", "Our DFT code, r²SCAN+SOC single point with density of states (20 atoms, 32 k-points, 256-point k-mesh for the density of states): 33 min on 16 vCPUs (Intel Xeon).", "Together these used 13 vCPU-hours."]}}